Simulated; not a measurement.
{"formula": "SrNp2S5", "space_group": "P2_1/c", "property": "Mössbauer parameters", "of": {"nucleus": "237Np"}, "method": {"name": "r²SCAN", "program": "dft", "known_error": "In our tests its isomer shifts missed 6 measured ones by 6 mm/s on average, of a range of 92."}, "notes": ["The parameters are for atoms at rest. They are calculated with harder PAW data than usual. Velocities are for the γ ray of 59.54 keV. The coupling is eQVzz, for the ground level's tabulated quadrupole moment Q of +3886 mb (Stone, IAEA, INDC(NDS)-0833, 2021). A site's number counts its element's sites in the structure's order.", "The isomer shift is against NpAl₂, from the density at the nucleus by a straight line that is fitted to the measured shifts of 6 sites. So few sites, of which only one is in a metal, make the known error itself unsure. The one of Np(VI) was missed by 16 mm/s when it was left out of the fit. We haven't compared this nucleus's calculated couplings with measured ones.", "Spin–orbit coupling is left out, which can move the gradients at and beside Np. In our tests it moved some heavy elements' by next to nothing, and Bi's in Bi₂Se₃ by over half.", "The gradients are those of the magnetic state, whose order, uneven filling of the orbitals or slight distortion can give a site a gradient or an asymmetry that the structure's symmetry forbids.", "The remaining notes are on the crystal's structure and ground state.", "A partly filled 5f shell has several states in r²SCAN, and a calculation can end in one that is up to 0.1 eV per atom above the lowest, with another gap and another ranking of the magnetic orders.", "The ground state's moments on neptunium are the spins alone, without the orbital moments that spin–orbit coupling brings. The real moments on neptunium, and their order, may be quite different, or they may vanish.", "r²SCAN puts the filled 5f levels of neptunium too high and the empty ones too low, so the real gap may be much wider than r²SCAN's.", "r²SCAN can choose the wrong magnetic order, or give one to a crystal that really has none."], "caution": "The crystal's structure or ground state is in some doubt; see the notes after the results.", "structure": {"cell": {"a": 8.293, "b": 7.475, "c": 11.793, "beta": 90.35}, "sites": [["Sr", "4e", 0.0068, 0.0482, 0.3291], ["Np", "4e", 0.2505, 0.5577, 0.4947], ["Np", "4e", 0.4996, 0.5121, 0.1762], ["S", "4e", 0.0352, 0.1797, 0.0786], ["S", "4e", 0.2662, 0.6883, 0.7136], ["S", "4e", 0.275, 0.1644, 0.8119], ["S", "4e", 0.2863, 0.547, 0.9984], ["S", "4e", 0.4628, 0.1599, 0.1024]], "relaxed_in": "r²SCAN", "starting_structure": "a guess, made by putting other elements into another crystal's structure, and relaxing or resizing it with learned potentials"}, "values": {"sites": {"Np1": {"isomer_shift_mm_per_s": -2, "quadrupole_coupling_mm_per_s": null}, "Np2": {"isomer_shift_mm_per_s": 3, "quadrupole_coupling_mm_per_s": null}}, "mean_isomer_shift_mm_per_s": 0}, "ground_state": {"method": "r²SCAN", "program": "dft", "energy_above_hull_meV_per_atom": 0, "magnetic_order": "ferromagnetic"}, "notes_on_the_results": {"notes": ["At Np1 the calculation gives a quadrupole coupling eQVzz of −21.84 mm/s, from Vzz = −11.2 at 20° to its shortest bond (to S) and η = 0.70, with Vzz in 10²¹ V/m².", "At Np2 the calculation gives a quadrupole coupling eQVzz of +29.75 mm/s, from Vzz = +15.2 at 79° to its shortest bond (to S) and η = 0.56, with Vzz in 10²¹ V/m².", "No quadrupole coupling is given as a value, since the f shell may be partly filled, and this calculation can't be relied on for which of its orbitals are filled.", "No hyperfine field is given, since at Np it usually comes mostly from the 5f electrons' orbital moment, which needs spin–orbit coupling.", "The remaining notes are on the crystal's structure and ground state.", "The ground state's band edges weren't searched for again with spin–orbit coupling, so its gap with that may be too wide."]}, "run_times": {"this_property": ["r²SCAN single point with electric field gradients (32 atoms, 64 k-points, spin-polarised, 800 eV cutoff): 23 min on 16 vCPUs (Intel Xeon)."]}}